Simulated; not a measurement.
{"reaction": "Fe(cod)(CO)3 → Fe(CO)3 + cod", "what": "Loss of cod from tricarbonyl(1,5-cyclooctadiene)iron as a neutral molecule, in the gas", "ligands": {"cod": "1,5-cyclooctadiene", "CO": "carbonyl"}, "about": "Each species is calculated as one uncharged molecule in vacuum, in its lowest form found, whatever its form in a real solid, liquid or vapour. Molecules are chosen to fill series, and some have never been made.", "series": ["Loss of L from Fe(CO)3L as a neutral molecule, in the gas"], "method": {"program": "The DFT code, in Gaussian basis sets, with all electrons and scalar relativity (X2C).", "structures": "Shapes, conformers and spins were searched with the learned potential OrbMol-v2. The lowest few of each spin were then relaxed in PBE0-D3(BJ), which also gave the harmonic vibrations. That used x2c-TZVPPall on C and H, and the energies' basis on other atoms.", "energies": "Single points on those structures, each with a search for lower electronic states, in x2c-TZVPPall (quadruple zeta from K on) with added diffuse functions, and with no counterpoise correction. Open shells are unrestricted, and so is a singlet where that lowers it. Each species has the spin that is lowest in ωB97M-V, which is the main method. ωB97M(2) is a double hybrid. Its second-order term can fail badly for a partly filled d shell, above all in the first row.", "CCSD(T)": "On restricted Hartree–Fock orbitals, in x2c-TZVPPall, plus MP2's change on going to x2c-QZVPPall with added diffuse functions. Hf to Hg instead have cc-pwCVTZ-PP and cc-pwCVQZ-PP, with core potentials. The valence is correlated, with any shells just under it, and the rest is frozen. It isn't extrapolated to a complete basis.", "thermal_terms": "An ideal gas at 1 bar, of rigid rotors with PBE0-D3(BJ)'s unscaled harmonic vibrations. The entropy of modes under about 100 cm⁻¹ is damped by Grimme's formula. Only one conformer counts, so entropies and free energies of floppy molecules are rough. All the methods share these terms, and the spin–orbit shift.", "charges_and_bond_orders": "Intrinsic charges and spin populations come from the DFT code's own form of intrinsic atomic orbitals, and bond orders are Wiberg–Mayer indices in similar orbitals.", "spin_orbit_coupling": "Only degenerate radicals' first-order lowering is counted, from their PBE0 orbitals, or for a free atom from the DFT code's built-in PBE atom."}, "check_against_measurements": "This reaction counts as unchecked, as the check had too few cases like it. On 25 measured binding enthalpies of neutral ligands (mostly CO on transition metals, and amines and ethers on group 13), ωB97M-V is off by a mean of 13 kJ/mol (12%), and misses the marks that were set beforehand.", "check_of_the_search": "Of 139 random reactions that were searched again, with 2.5 times the effort and other random starts, 0 of 263 species and 2 of 32 saddles came out over 4 kJ/mol lower. The largest fall in a barrier was 41 kJ/mol (13%). The reaction enthalpies moved by a mean of 0.1 kJ/mol (0.04%). That leaves out 1 whose repeat hadn't ended.", "doubts": ["Some of these results are doubtful; see the notes after them."], "products_less_reactants": {"enthalpy_at_298_K_kJ_per_mol": {"ωB97M-V": 185.5, "PBE0-D3(BJ)": 186.6, "r²SCAN-D4": 225.1, "ωB97M(2)": 375.0, "CCSD(T)": 277.7}, "agreement": "The 5 values agree on its sign. They span 190 kJ/mol, or 102% of ωB97M-V's.", "its_parts_kJ_per_mol": {"ωB97M-V electronic energy": 196.8, "spin–orbit shift": 0.0, "PBE0-D3(BJ) zero-point energy": -16.3, "heating to 298 K": 5.0}, "PBE0-D3(BJ)_entropy_at_298_K_J_per_mol_K": 228, "ωB97M-V_Gibbs_energy_at_1_bar_kJ_per_mol": {"298 K": 118, "500 K": 71, "700 K": 26}, "D3(BJ)_dispersion's_part_of_PBE0's_value_kJ_per_mol": 28.9}, "the_broken_bond_in_PBE0-D3(BJ)": {"ligand": "cod", "binds": "by 4 of its 4 possible donor atoms", "distances_Å": {"Fe–C": [2.097, 2.104, 2.174, 2.187]}, "sum_of_those_bonds'_orders": 1.35, "ligand's_intrinsic_charge_e": -0.24, "ligand's_Bader_charge_e": -0.13, "electronic_energy_to_part_the_unrelaxed_fragments_kJ_per_mol": 345, "their_relaxation_afterwards_kJ_per_mol": {"the rest": -36, "the ligand": -111}}, "ceilings_on_the_rate": {"method": "A rough ceiling, as no path was searched: the equilibrium constant, times the rate at which the two products would rejoin if every collision of hard spheres 5 Å across did so, and at most kT/h. A barrier to rejoining, a change of spin or the need to line up makes the real rate lower, perhaps by powers of ten. It's the forward rate alone, in the high-pressure limit, so a small molecule at a reactor's pressure can be far slower, and a surface far faster. The rates aren't checked against measurements, and an error of 10 kJ/mol changes one 8-fold at 300 °C. The methods share their entropies, whose error can be tenfold too, and isn't in the spread.", "200 °C": {"log10_of_the_rate_per_s": {"ωB97M-V": 1.1, "PBE0-D3(BJ)": 1.0, "r²SCAN-D4": -3.2, "ωB97M(2)": -19.8, "CCSD(T)": -9.0}, "spread_across_methods_in_powers_of_ten": 20.9, "in_ωB97M-V": {"set_by": "the products' parting", "ΔH_kJ_per_mol": 185, "log10_of_the_prefactor_of_exp(−ΔH/RT)_per_s": 21.6}}, "300 °C": {"log10_of_the_rate_per_s": {"ωB97M-V": 4.7, "PBE0-D3(BJ)": 4.6, "r²SCAN-D4": 1.1, "ωB97M(2)": -12.6, "CCSD(T)": -3.7}, "spread_across_methods_in_powers_of_ten": 17.3, "in_ωB97M-V": {"set_by": "the products' parting", "ΔH_kJ_per_mol": 184, "log10_of_the_prefactor_of_exp(−ΔH/RT)_per_s": 21.5}}, "400 °C": {"log10_of_the_rate_per_s": {"ωB97M-V": 7.1, "PBE0-D3(BJ)": 7.1, "r²SCAN-D4": 4.1, "ωB97M(2)": -7.6, "CCSD(T)": 0.0}, "spread_across_methods_in_powers_of_ten": 14.7, "in_ωB97M-V": {"set_by": "the products' parting", "ΔH_kJ_per_mol": 183, "log10_of_the_prefactor_of_exp(−ΔH/RT)_per_s": 21.4}}}, "species": [{"species": "Fe(cod)(CO)3", "name": "tricarbonyl(1,5-cyclooctadiene)iron", "formula": "C11H12FeO3", "spin": "singlet", "spins_tried": ["singlet", "triplet"], "starts_relaxed": {"by the learned potential": 30, "by DFT, until clearly higher": 3}, "in_PBE0-D3(BJ)": {"bonds_to_the_centre": [{"ligand": "cod", "count": 1, "binds": "by 4 of its 4 possible donor atoms", "distances_Å": {"Fe–C": [2.097, 2.104, 2.174, 2.187]}, "sum_of_those_bonds'_orders": 1.35, "ligand's_intrinsic_charge_e": -0.24}, {"ligand": "CO", "count": 2, "distances_Å": {"Fe–C": 1.751}, "bond_order": 0.9, "relaxed_force_constant_N_per_m": 327, "ligand's_intrinsic_charge_e": -0.08}, {"ligand": "CO", "count": 1, "distances_Å": {"Fe–C": 1.761}, "bond_order": 0.86, "relaxed_force_constant_N_per_m": 313, "ligand's_intrinsic_charge_e": -0.16}], "angles_degrees": {"C–Fe–C": [88, 94, 108], "C–Fe–cod": [111, 120, 131]}, "centre's_charge_e": {"intrinsic": 0.62, "Bader": 0.72}, "dipole_moment_D": 3.62, "highest_filled_level_eV": -6.14, "orbital_gap_eV": 5.68, "zero_point_energy_kJ_per_mol": 553.0, "entropy_at_298_K_J_per_mol_K": 494, "strongest_harmonic_infrared_bands_[cm⁻¹,km/mol]": [[660, 105], [669, 88], [2064, 1020], [2081, 678], [2129, 933]], "atoms_Å": "Fe 0.000 0.000 0.000; C -2.368 -0.774 1.697; C -2.636 -1.575 0.434; C -1.453 -1.554 -0.504; C -1.332 -0.685 -1.576; C -2.312 0.408 -1.900; C -2.698 1.240 -0.678; C -1.597 1.309 0.362; C -1.479 0.411 1.439; H -3.306 -0.452 2.170; H -1.865 -1.415 2.425; H -2.863 -2.612 0.689; H -3.514 -1.196 -0.091; H -0.921 -2.494 -0.592; H -0.721 -1.020 -2.407; H -3.199 -0.028 -2.379; H -1.856 1.059 -2.648; H -3.608 0.852 -0.216; H -2.942 2.254 -1.000; H -1.210 2.306 0.538; H -1.049 0.818 2.350; C 1.025 0.848 1.138; O 1.684 1.412 1.881; C 0.631 0.865 -1.397; O 1.055 1.444 -2.287; C 1.002 -1.427 0.253; O 1.669 -2.344 0.405"}}, {"species": "Fe(CO)3", "name": "tricarbonyliron", "formula": "C3FeO3", "spin": "triplet", "⟨S²⟩_in_ωB97M-V": 2.057, "spins_tried": ["singlet", "triplet"], "electronic_energies_of_other_low_spins_over_this_one_kJ_per_mol": {"broken-symmetry singlet (a mixture of spins, with ⟨S²⟩ = 1.02 in ωB97M-V)": {"ωB97M-V": 37.9, "PBE0-D3(BJ)": 38.6, "r²SCAN-D4": 41.5, "ωB97M(2)": 28.7}}, "starts_relaxed": {"by the learned potential": 34, "by DFT, until clearly higher": 11}, "in_PBE0-D3(BJ)": {"bonds_to_the_centre": [{"ligand": "CO", "count": 2, "distances_Å": {"Fe–C": 1.838}, "bond_order": 0.8, "relaxed_force_constant_N_per_m": 224, "ligand's_intrinsic_charge_e": -0.15}, {"ligand": "CO", "count": 1, "distances_Å": {"Fe–C": 1.802}, "bond_order": 0.88, "relaxed_force_constant_N_per_m": 251, "ligand's_intrinsic_charge_e": -0.21}], "angles_degrees": {"C–Fe–C": [101, 158]}, "centre's_charge_e": {"intrinsic": 0.52, "Bader": 0.73}, "centre's_intrinsic_spin_population": 2.01, "dipole_moment_D": 1.21, "highest_filled_level_eV": -6.38, "orbital_gap_eV": 3.58, "zero_point_energy_kJ_per_mol": 61.9, "entropy_at_298_K_J_per_mol_K": 372, "strongest_harmonic_infrared_bands_[cm⁻¹,km/mol]": [[460, 81], [482, 7], [544, 107], [2068, 1134], [2078, 2393]], "atoms_Å": "Fe 0.000 0.000 0.000; C 0.002 -1.808 -0.332; O 0.034 -2.916 -0.591; C -0.336 1.573 0.890; O -0.515 2.577 1.395; C 0.867 0.613 -1.456; O 1.419 1.001 -2.378"}}, {"species": "cod", "name": "1,5-cyclooctadiene", "formula": "C8H12", "smiles": "C1=C\\CC/C=C\\CC/1", "spin": "singlet"}], "notes_on_the_results": {"doubts": ["ωB97M-V's reaction energy is 92 kJ/mol below CCSD(T)'s 289 (both electronic), so the main value is unsure.", "The reaction energy by ωB97M(2) lies 150 kJ/mol outside the range of ωB97M-V, PBE0-D3(BJ) and r²SCAN-D4. Either side may be wrong, as where one determinant describes a species badly.", "CCSD(T) is unsure for Fe(CO)3, whose T1 diagnostic is 0.051."]}, "run_times": ["search over shapes, conformers and spins, with the learned potential OrbMol-v2, 3 runs (7 to 27 atoms): 30 to 377 s each on 4 vCPUs (AMD EPYC).", "PBE0-D3(BJ) relaxations and vibrations, in the DFT code (27 atoms): 1,273 s on 16 vCPUs (AMD EPYC).", "single points in four functionals, with PBE0's charges and bond orders, in the DFT code (27 atoms): 611 s on 16 vCPUs (AMD EPYC).", "PBE0-D3(BJ) relaxations and vibrations, in the DFT code (7 atoms): 2,592 s on 4 vCPUs (AMD EPYC).", "single points in four functionals, with PBE0's charges and bond orders, in the DFT code, 2 runs (7 atoms): 108 to 135 s each on 4 vCPUs (AMD EPYC).", "PBE0-D3(BJ) relaxations and vibrations, in the DFT code (20 atoms): 44 s on 8 vCPUs (AMD EPYC).", "single points in four functionals, with PBE0's charges and bond orders, in the DFT code (20 atoms): 51 s on 8 vCPUs (AMD EPYC).", "CCSD(T) in a triple-zeta basis, and MP2 in a quadruple-zeta one, in the DFT code (27 atoms): 107 s on one H200.", "CCSD(T) in a triple-zeta basis, and MP2 in a quadruple-zeta one, in the DFT code, in which at least one calculation stopped for want of memory (7 atoms): 785 s on 8 vCPUs (AMD EPYC).", "CCSD(T) in a triple-zeta basis, and MP2 in a quadruple-zeta one, in the DFT code, 2 runs (7 to 20 atoms): 336 to 1,019 s each on 16 vCPUs (AMD EPYC).", "PBE0-D3(BJ) single points of the two unrelaxed fragments, in the DFT code (7 atoms): 21 s on 8 vCPUs (AMD EPYC)."]}